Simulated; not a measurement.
{"series": "Guests making the same hops into vacancies of amorphous Ru₇₂B₂₈, in which only the guest changes", "guest": "Sb", "host": "amorphous Ru₇₂B₂₈", "what": "One Sb atom on a site of Ru, hopping into a vacancy of that site's element beside it. A real glass needn't diffuse by vacancies, which can close up, above all when it's warm.", "method": "Plane-wave PAW DFT in our DFT code, in neutral cells at the host's own lattice, with a Gaussian smearing of 0.1 eV and no vibrational terms. r²SCAN relaxed the atoms to about 0.025 eV/Å, and ran climbing-image elastic bands to 0.06, at the one k-point (¼, ¼, ¼) and without the program's default test that a top has only one unstable direction. Its energies are single points with a search for lower electronic states, on a shifted 2×2×2 mesh, with a smooth cutoff centred on 510 eV, and are extrapolated to no smearing. PBEsol and RPBE have the same structures, scaled to the host's volume in that functional, with no relaxation or search of their own, so a very low barrier can come out negative. They start from r²SCAN's state, or for a foreign guest from V to Ni afresh, with a moment on it.", "search": "The learned potential PET-MAD-S 1.6 tried 24 random vacancies, each with up to three of its nearest like atoms. 24 stayed open at both ends of a hop with a barrier, and each took its easiest such hop. r²SCAN ran 12 of them for the host's own atom, and these are among those that it confirmed. So they aren't a fair sample of all its sites, and probably favour that atom over a guest. A guest starts from that atom's band. The potential also relaxed three bowed paths for it, and r²SCAN ran the lowest that went another way, if that was about as low. Other neighbours' hops, and the vacancy's way back round the guest, weren't tried.", "definitions": "The substitution energy is that of exchanging a host atom for the guest, with both elements as reservoirs. It and the binding count from any lower state to which the host relaxed once its atom was put back (host_settled_by_eV). A vacancy's formation energy is against its own element too. The binding is positive where the guest makes the vacancy cheaper to form. The barrier is the path's top over its start. The activation over the host's own atom is the guest's barrier, less that atom's on the same hop and less the binding. An element's reference is its crystal, relaxed in each functional: rhombohedral Sb; hexagonal close-packed Ru. A rate is (kT/h) exp(−barrier/kT), with that prefactor assumed, for a guest that is already at the start. It ignores the hop back, and so is no rate of diffusion. Neighbours lie within 0.45 Å of the sum of the two covalent radii. Charges and volumes are Bader's, and are null where the program warned of unstable basins at or beside the guest, and for Be, whose charges proved erratic. Moments are Hirshfeld's, and in a host that is otherwise no magnet a small one on the cell alone may be an artefact. atoms_near lists those within 3.6 Å of the guest, by their x, y and z from it in Å. band is at the one k-point, and gives each image's distance of the guest from its start in Å, and its energy in eV. Of the other bands, an unfinished one was usually stopped as too high, so its top is no saddle, and one to no well ends under 0.05 eV below its top. band's_warnings are the program's own codes. estimated_change_at_a_relaxed_volume_eV comes from the pressures and the bulk modulus, and isn't included in any value.", "lab_check": "This missed its check. In 16 cases in Pd–Cu–Si and Fe–Ni–B glasses, changes between guests in the main method's mean activation over the host's own atom were set against those in measured activation energies of diffusion (as tabulated by Faupel et al., Rev. Mod. Phys., 2003). They were off by a mean of 0.92 eV, or 105% of their measured size, and 20 of the 45 over 0.3 eV had the right sign. No barrier, binding, substitution energy or vacancy's energy was checked by itself.", "known_errors": "Sites differ, and one guest's barriers in one host scatter by a median 60% of their mean. A missed path leaves a barrier too high. Twice as many bowed paths from another seed moved 48 barriers by a mean of 0.000 eV (0.0% of their mean size). Going from the one k-point to the mesh moved 1309 barriers of voids and vacancies by a mean of 0.05 eV (5% of their mean size), and a 3×3×3 mesh then moved 16 voids' barriers by a mean of 0.02 eV (1% of their mean size). VASP's r²SCAN, on the same structures, differed from 23 barriers by a mean of 0.005 eV (0.5% of their mean size). The test of a top's order left 13 voids' barriers unchanged, 12 of them in metallic glasses. Three more, in trial cells of nitrides, gave no comparison, as the repeat found a lower start. No larger cell was tried.", "the_host": {"cells": "3 periodic cells with no surface, chosen from four or five for a low energy and no strong Bragg peak, though so small a cell can be partly ordered or demixed. Learned potentials quenched them from the melt (NEP89, under 1 GPa, at about 10, 40 and 600 K/ps). The learned PET-MAD-S 1.6 annealed each briefly and kept whichever of 270 or more local disturbances, swaps of unlike atoms among them, lowered it, and r²SCAN relaxed it to about zero stress. Such a glass can still settle further, and a deposited film can be more porous, less pure or crystalline.", "atoms_in_a_cell": {"B": 30, "Ru": 78}, "in_r²SCAN_without_spin": {"density_g_cm3": 10.73, "one_cell's_rough_bulk_modulus_GPa": 310, "states_at_the_Fermi_level_per_eV_and_atom": 0.76, "mean_Bader_charges_e": {"B": -0.12, "Ru": 0.05}}}, "over_the_hops": {"on_Ru_sites": {"substitution_energy_eV": {"count": 4, "mean": {"r²SCAN": 0.72, "PBEsol": 0.69, "RPBE": 0.75}, "r²SCAN's_range": [0.41, 1.14], "r²SCAN's_standard_error": 0.16, "methods'_agreement_beyond_0.05_eV": {"on_each_member's_sign": {"agree": 4, "disagree": 0}, "on_each_pair's_order": {"agree": 6, "disagree": 0}}}, "binding_to_the_vacancy_eV": {"count": 3, "mean": {"r²SCAN": 0.53, "PBEsol": 0.55, "RPBE": 0.51}, "r²SCAN's_range": [0.35, 0.74], "r²SCAN's_standard_error": 0.11, "methods'_agreement_beyond_0.05_eV": {"on_each_member's_sign": {"agree": 3, "disagree": 0}, "on_each_pair's_order": {"agree": 3, "disagree": 0}}}, "barrier_eV": {"count": 1, "mean": {"r²SCAN": 0.68, "PBEsol": 0.61, "RPBE": 0.61}, "methods'_agreement_beyond_0.05_eV": {"on_each_member's_sign": {"agree": 1, "disagree": 0}}}, "activation_over_the_host's_own_atom_eV": {"count": 1, "mean": {"r²SCAN": -1.37, "PBEsol": -1.54, "RPBE": -1.31}, "methods'_agreement_beyond_0.05_eV": {"on_each_member's_sign": {"agree": 1, "disagree": 0}}}}}, "hops": [{"hop": 1, "cell": 1, "between_sites_of": "Ru", "no_barrier": "The guest hardly rests at its start, as its path rises by under 0.05 eV, on the band or in the single points.", "no_binding": "The pair falls from its start with hardly any barrier, so that is no resting place.", "doubts": ["Some of these results are doubtful; see the notes after them."], "substitution_energy_eV": {"r²SCAN": 0.76, "PBEsol": 0.77, "RPBE": 0.81}, "barrier_of_the_host's_own_atom_eV": {"r²SCAN": 0.53, "PBEsol": 0.41, "RPBE": 0.45}, "vacancy's_formation_energy_with_no_guest_eV": {"r²SCAN": 1.32, "PBEsol": 1.59, "RPBE": 1.26}, "in_r²SCAN": {"with_no_vacancy": {"distance_from_the_site_Å": 0.1, "neighbours": {"B": {"count": 1, "shortest_Å": 2.41, "mean_Å": 2.41}, "Ru": {"count": 9, "shortest_Å": 2.6, "mean_Å": 2.75}}, "charge_e": 0.49, "volume_Å³": 16.0, "moment_μB": 0.0}, "at_the_start": {"neighbours": {"B": {"count": 1, "shortest_Å": 2.45, "mean_Å": 2.45}, "Ru": {"count": 8, "shortest_Å": 2.6, "mean_Å": 2.87}}, "charge_e": 0.57, "volume_Å³": 18.3, "moment_μB": 0.0, "atoms_near": "B 1.12 1.68 1.39; Ru -1.81 -1.65 -0.88; Ru -0.27 1.03 -2.50; B -1.27 2.22 -1.01; Ru 1.67 -0.85 2.03; Ru -0.57 0.72 2.64; Ru 0.98 2.72 -0.48; Ru 2.81 1.04 0.21; Ru -2.40 -0.79 1.64; B -0.87 -2.82 0.64; Ru -2.88 0.81 -1.04; B 0.89 -2.92 1.17; Ru -0.08 -1.81 -2.80; Ru -2.23 2.34 1.32; B 2.09 -2.28 -1.78"}}, "notes_on_the_results": {"doubts": ["At the start, a host atom lies over 1 Å from its place in the hop of the host's own atom."]}}, {"hop": 2, "cell": 1, "between_sites_of": "Ru", "no_barrier": "From both sites the guest relaxed to within 1 Å of one place, so it makes no hop between them.", "substitution_energy_eV": {"r²SCAN": 0.41, "PBEsol": 0.34, "RPBE": 0.44}, "binding_to_the_vacancy_eV": {"r²SCAN": 0.5, "PBEsol": 0.5, "RPBE": 0.49}, "barrier_of_the_host's_own_atom_eV": {"r²SCAN": 0.56, "PBEsol": 0.57, "RPBE": 0.46}, "vacancy's_formation_energy_with_no_guest_eV": {"r²SCAN": 1.85, "PBEsol": 2.08, "RPBE": 1.79}, "in_r²SCAN": {"with_no_vacancy": {"distance_from_the_site_Å": 0.2, "neighbours": {"B": {"count": 1, "shortest_Å": 2.63, "mean_Å": 2.63}, "Ru": {"count": 10, "shortest_Å": 2.57, "mean_Å": 2.77}}, "charge_e": 0.51, "volume_Å³": 15.6, "moment_μB": 0.0}, "at_the_start": {"neighbours": {"B": {"count": 2, "shortest_Å": 2.67, "mean_Å": 2.67}, "Ru": {"count": 8, "shortest_Å": 2.57, "mean_Å": 2.8}}, "charge_e": 0.52, "volume_Å³": 17.6, "moment_μB": 0.0, "atoms_near": "Ru 0.13 -1.31 2.21; Ru 2.15 1.32 -0.57; Ru 0.22 -0.52 -2.60; B -1.93 -0.20 -1.83; B -1.38 -1.82 -1.39; Ru -1.90 0.69 1.79; Ru -1.99 1.75 -0.93; Ru 1.38 1.53 1.94; Ru -0.15 2.99 0.37; B 2.92 -0.33 0.75; B 2.08 -1.83 1.57; Ru -2.99 -1.10 -0.15; Ru -1.18 -3.05 0.44; B 2.31 -0.82 -2.32; Ru 0.27 2.52 -2.32; B -0.40 0.52 3.41"}}}, {"hop": 3, "cell": 2, "between_sites_of": "Ru", "no_barrier": "From both sites the guest relaxed to within 1 Å of one place, so it makes no hop between them.", "substitution_energy_eV": {"r²SCAN": 0.58, "PBEsol": 0.49, "RPBE": 0.63}, "binding_to_the_vacancy_eV": {"r²SCAN": 0.74, "PBEsol": 0.74, "RPBE": 0.69}, "barrier_of_the_host's_own_atom_eV": {"r²SCAN": 0.37, "PBEsol": 0.34, "RPBE": 0.35}, "vacancy's_formation_energy_with_no_guest_eV": {"r²SCAN": 1.36, "PBEsol": 1.6, "RPBE": 1.32}, "in_r²SCAN": {"with_no_vacancy": {"distance_from_the_site_Å": 0.0, "neighbours": {"B": {"count": 1, "shortest_Å": 2.67, "mean_Å": 2.67}, "Ru": {"count": 10, "shortest_Å": 2.56, "mean_Å": 2.71}}, "charge_e": 0.52, "volume_Å³": 15.1, "moment_μB": 0.0}, "at_the_start": {"neighbours": {"B": {"count": 1, "shortest_Å": 2.47, "mean_Å": 2.47}, "Ru": {"count": 9, "shortest_Å": 2.59, "mean_Å": 2.74}}, "charge_e": 0.53, "volume_Å³": 16.6, "moment_μB": 0.0, "atoms_near": "B -2.04 0.81 -1.13; Ru 1.58 -0.71 1.93; Ru -0.48 -2.34 1.07; Ru 2.01 0.32 -1.70; Ru -0.32 1.92 -1.91; Ru 1.57 -2.19 -0.62; Ru -2.66 -0.50 0.67; Ru -1.77 2.09 0.56; Ru 2.13 1.80 0.52; Ru 0.33 1.68 2.28; B -1.93 0.89 2.27; B 0.08 0.12 -3.16; B -2.79 -0.76 -1.44; Ru -0.84 -0.59 3.21"}}}, {"hop": 4, "cell": 3, "between_sites_of": "Ru", "doubts": ["Some of these results are doubtful; see the notes after them."], "barrier_eV": {"r²SCAN": 0.68, "PBEsol": 0.61, "RPBE": 0.61}, "end_over_start_eV": {"r²SCAN": 0.22, "PBEsol": 0.15, "RPBE": 0.21}, "substitution_energy_eV": {"r²SCAN": 1.14, "PBEsol": 1.15, "RPBE": 1.12}, "binding_to_the_vacancy_eV": {"r²SCAN": 0.35, "PBEsol": 0.41, "RPBE": 0.36}, "activation_over_the_host's_own_atom_eV": {"r²SCAN": -1.37, "PBEsol": -1.54, "RPBE": -1.31}, "barrier_of_the_host's_own_atom_eV": {"r²SCAN": 1.7, "PBEsol": 1.74, "RPBE": 1.56}, "vacancy's_formation_energy_with_no_guest_eV": {"r²SCAN": 1.11, "PBEsol": 1.45, "RPBE": 1.13}, "log10_of_the_hop's_rate_per_s": {"100 °C": {"r²SCAN": 3.7, "PBEsol": 4.6, "RPBE": 4.6, "spread": 0.9}, "400 °C": {"r²SCAN": 8.1, "PBEsol": 8.6, "RPBE": 8.5, "spread": 0.5}}, "in_r²SCAN": {"with_no_vacancy": {"distance_from_the_site_Å": 0.3, "neighbours": {"B": {"count": 2, "shortest_Å": 2.52, "mean_Å": 2.57}, "Ru": {"count": 10, "shortest_Å": 2.53, "mean_Å": 2.82}}, "charge_e": 0.64, "volume_Å³": 15.5, "moment_μB": 0.0}, "at_the_start": {"neighbours": {"B": {"count": 2, "shortest_Å": 2.43, "mean_Å": 2.51}, "Ru": {"count": 8, "shortest_Å": 2.53, "mean_Å": 2.8}}, "charge_e": 0.6, "volume_Å³": 17.2, "moment_μB": 0.0, "atoms_near": "B -0.62 0.93 -2.16; Ru -1.80 -0.64 1.66; B 1.96 1.26 1.12; Ru 0.61 2.25 -1.14; Ru 1.42 -2.02 -1.01; Ru 2.20 -0.77 1.47; Ru -2.30 -1.17 -1.02; B 0.03 -1.48 2.40; Ru -0.66 -2.76 0.50; Ru 2.80 0.68 -0.79; B 1.88 -0.54 -2.38; Ru 0.09 2.68 1.72; Ru 0.11 0.44 3.28; B -1.40 2.53 -2.00"}, "at_the_top": {"neighbours": {"B": {"count": 1, "shortest_Å": 2.37, "mean_Å": 2.37}, "Ru": {"count": 5, "shortest_Å": 2.47, "mean_Å": 2.71}}, "charge_e": 0.69, "volume_Å³": 18.3, "moment_μB": 0.0, "atoms_near": "B 0.87 0.73 -2.09; Ru 1.74 1.67 -0.48; Ru -0.77 -1.18 2.04; Ru -1.52 -1.89 -0.68; B -0.14 2.26 -1.66; Ru -1.28 0.35 -2.48; B 2.68 0.76 1.34; B 1.31 -1.80 2.28; B -2.68 1.54 1.05; Ru -1.27 1.15 2.80; Ru 1.18 2.28 2.11; Ru 0.41 -3.22 0.86; Ru 2.46 -2.44 -0.56; Ru -3.48 0.42 -0.65"}, "moving_most_across_the_top": "the guest", "at_the_end": {"neighbours": {"B": {"count": 3, "shortest_Å": 2.57, "mean_Å": 2.58}, "Ru": {"count": 9, "shortest_Å": 2.56, "mean_Å": 2.85}}, "charge_e": 0.67, "volume_Å³": 17.0, "moment_μB": 0.0}, "jump_Å": 1.96, "neighbours_left_behind": 5, "other_atoms_that_moved_over_1_Å": [], "band": [[0.0, 0.0], [0.1, 0.02], [0.2, 0.07], [0.4, 0.09], [0.6, 0.13], [0.7, 0.29], [0.9, 0.62], [1.2, 0.78], [1.5, 0.64], [1.8, 0.41], [2.0, 0.35]], "other_bands'_tops_eV": ["0.83"], "moved_with_spin": false, "rise_in_the_cell's_pressure_from_start_to_top_GPa": 0.09, "estimated_change_at_a_relaxed_volume_eV": {"barrier": 0.0}}, "notes_on_the_results": {"doubts": ["At the start, a host atom lies over 1 Å from its place in the hop of the host's own atom.", "At the end, a host atom lies over 1 Å from its place in the hop of the host's own atom."]}}], "run_times": ["r²SCAN relaxations and elastic bands in our DFT code, for a hop into a vacancy, 4 runs (107 atoms): 33 to 49 s each on one H200.", "searches for lower electronic states, and single points in r²SCAN, PBEsol and RPBE, in our DFT code, 4 runs (107 atoms): 2,518 to 3,201 s each on 16 vCPUs (AMD EPYC, Intel Xeon).", "a search for paths on the learned potential PET-MAD-S 1.6, 4 runs (107 atoms): 44 to 511 s each on 4 vCPUs (Intel Xeon).", "r²SCAN relaxations and elastic bands in our DFT code, for a hop into a vacancy, 4 runs (107 atoms): 19 to 69 s each on one H100.", "searches for lower electronic states, and single points in r²SCAN, PBEsol and RPBE, in our DFT code, 9 runs (107 to 108 atoms): 31 to 87 s each on one H100.", "r²SCAN relaxations in our DFT code, of a guest on the host's site, 4 runs (108 atoms): 163 to 270 s each on 8 vCPUs (AMD EPYC 9755).", "r²SCAN relaxation of an element's crystal in our DFT code, 2 runs (2 atoms): 12 to 18 s each on 8 vCPUs (AMD EPYC).", "PBEsol relaxation of an element's crystal in our DFT code, 2 runs (2 atoms): 9 to 12 s each on 8 vCPUs (AMD EPYC).", "RPBE relaxation of an element's crystal in our DFT code, 2 runs (2 atoms): 8 to 16 s each on 8 vCPUs (AMD EPYC).", "searches for lower electronic states, and single points in r²SCAN, PBEsol and RPBE, in our DFT code, 2 runs (108 atoms): 33 to 41 s each on one H200."]}